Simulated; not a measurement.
{"material": "amorphous Al₉₄Zr₆ oxynitride with 12% N", "family": "amorphous high-κ oxides", "design": {"base": "Al", "second": "Zr", "second_percent": 6, "third": null, "third_percent": 0, "fourth": null, "fourth_percent": 0, "nitrogen": 12}, "nominal_atomic_percent": {"Al": 38.47, "N": 7.09, "O": 51.98, "Zr": 2.46}, "method": "One cell of this glass, which learned potentials quenched from the melt and DFT then relaxed. One cell's values scatter about the glass's. Springs kept the hot anions from pairing. So fast a quench leaves more disorder than a real glass has, and the composition may really crystallise or unmix. VASP then calculated the cells in r²SCAN+rVV10 at one k-point, without spin. A cell counts as relaxed if no force is over 0.15 eV/Å. A learned potential proposes how the ions follow a strain or a field, and directions in which it slides are pinned. That can leave one cell's modulus a fifth too high. The moduli are Voigt's averages, an upper bound. Neighbours are counted within 1.32 times the cation's usual distance to its three nearest anions, and their means are over the cations. The mean bond length averages each kind of bond's median. The formation energy is from the elements' crystals and molecules, whose runs had their own cutoff and k-meshes, with no correction. The electrons' responses are plain r²SCAN's. The spectrum is of independent electrons on a finer mesh, with the empty bands raised by HSE06's shift. Tauc's line is fitted where α is 30,000 to 200,000 per cm, and no gap is given where it ends well below the cells' lowest transitions. The index is at 633 nm, from ε∞ in a finite field, with that spectrum's dispersion.", "check_against_measurements": {"summary": "Against measurements on dense films and bulk glasses of oxides and oxynitrides, this method's mean error, and its root-mean-square error in a change, were: density 1% low and 5% (45 cases); Young's modulus 18% low and 21% (29 cases); index 1% high and 3% (34 cases); dielectric constant κ 3% low and 37% (76 cases); Tauc gap 13% low and 23% (31 cases, and 1 with no value). Over amorphous materials of all sorts, they were 1% high and 2% for 50 bond lengths, and 1% high and 13% for 53 coordination numbers. No formation energy or thermal conductivity was compared.", "properties": {"density": {"bar": "met", "least_change_taken_as_resolved": "12%"}, "Young's modulus": {"bar": "missed, with an error in a change of 21% (23% among films), against a bar of 11% and 64% for predicting no change", "least_change_taken_as_resolved": "26%"}, "refractive index": {"bar": "missed, with an error in a change of 4.1% among films, against a bar of 3.5% and 19% for predicting no change", "least_change_taken_as_resolved": "7%"}, "dielectric constant κ": {"bar": "missed, with an error in a change of 37% (45% among films), against a bar of 15% and 90% for predicting no change", "least_change_taken_as_resolved": "57%"}, "Tauc gap": {"bar": "missed, with an error in a change of 23%, against a bar of 9% and 39% for predicting no change", "least_change_taken_as_resolved": "26%"}, "mean bond length": {"bar": "missed, with an error in a change of 2.7% among films, against a bar of 2% and 22% for predicting no change", "least_change_taken_as_resolved": "4%"}, "mean coordination number": {"bar": "missed, with an error in a change of 13% (15% among films), against a bar of 10% and 69% for predicting no change", "least_change_taken_as_resolved": "17%"}}}, "atoms_in_the_cell": {"Al": 37, "N": 7, "O": 51, "Zr": 3}, "density_g_per_cm3": 3.385, "youngs_modulus_gpa": 170.971, "mean_coordination": 4.6, "mean_bond_length_angstrom": 1.853, "formation_energy_ev_per_atom": -3.014, "static_dielectric_constant": 9.073, "refractive_index": 1.776, "tauc_gap_ev": 5.066, "bulk_modulus_gpa": 133.185, "shear_modulus_gpa": 66.471, "electronic_dielectric_constant": 3.091, "hse06_gap_between_levels_at_gamma_ev": 5.276, "failures": [], "structure_from_the_learned_potential": {"cubic_cell_side_angstrom": 10.238, "positions_angstrom": {"Al": [[8.07, 0.103, 7.791], [0.258, 1.738, 0.925], [8.4, 9.362, 0.325], [4.995, 4.424, 5.82], [0.461, 10.032, 8.982], [5.452, 3.492, 0.631], [7.631, 3.517, 5.239], [8.226, 3.477, 2.212], [2.505, 8.999, 0.963], [6.828, 2.522, 8.158], [7.357, 8.436, 2.514], [1.874, 7.413, 5.488], [3.48, 1.279, 5.999], [7.534, 8.911, 5.04], [6.393, 5.516, 3.097], [7.167, 5.512, 9.397], [0.009, 8.559, 3.199], [4.518, 9.116, 4.143], [0.742, 2.329, 5.314], [7.723, 5.873, 6.083], [9.892, 4.383, 0.152], [2.554, 4.001, 1.461], [8.81, 7.789, 7.619], [2.929, 3.837, 4.151], [3.547, 4.67, 8.705], [4.111, 7.128, 7.669], [5.134, 0.142, 1.24], [6.182, 8.422, 9.534], [10.142, 2.543, 8.137], [9.214, 6.393, 1.744], [0.468, 10.041, 5.893], [4.365, 6.377, 0.652], [5.385, 10.063, 7.138], [0.378, 4.956, 7.015], [8.976, 1.009, 3.731], [3.449, 6.47, 3.171], [0.545, 5.231, 3.747]], "N": [[1.909, 0.902, 5.155], [9.849, 9.567, 7.443], [6.568, 5.029, 4.87], [8.577, 9.482, 3.622], [7.882, 8.784, 8.907], [6.637, 9.359, 1.039], [3.948, 4.553, 0.399]], "O": [[3.51, 6.679, 9.273], [4.006, 9.646, 0.075], [5.958, 6.713, 10.041], [8.226, 7.546, 5.886], [6.535, 4.015, 2.007], [1.91, 5.076, 8.144], [6.502, 3.8, 9.387], [3.886, 5.243, 4.577], [0.141, 1.402, 2.705], [9.611, 1.205, 5.362], [5.271, 8.439, 7.923], [3.851, 2.95, 5.49], [4.655, 0.023, 5.461], [8.397, 5.445, 0.386], [7.551, 6.15, 7.819], [8.956, 4.564, 5.925], [1.148, 1.416, 8.759], [1.085, 5.819, 5.421], [6.155, 8.517, 3.963], [1.469, 9.279, 2.435], [3.682, 0.502, 7.592], [9.646, 0.335, 0.097], [2.032, 0.934, 0.878], [3.129, 2.777, 2.695], [1.48, 8.807, 9.725], [1.128, 3.36, 0.663], [4.129, 10.159, 2.744], [0.527, 5.986, 0.45], [0.685, 8.612, 4.938], [7.62, 6.689, 2.666], [4.59, 5.41, 7.309], [9.756, 4.145, 8.661], [3.284, 7.823, 4.34], [8.982, 2.796, 0.797], [9.122, 8.213, 1.429], [8.521, 1.842, 8.012], [3.808, 2.953, 8.49], [2.589, 7.681, 7.041], [7.088, 9.962, 6.338], [9.419, 4.677, 2.656], [1.148, 3.557, 4.214], [0.778, 3.168, 6.776], [3.141, 7.425, 1.499], [10.168, 6.662, 7.727], [4.994, 6.222, 2.379], [0.116, 6.836, 3.112], [7.998, 2.513, 3.755], [6.456, 3.108, 6.533], [6.248, 0.854, 8.359], [2.205, 5.195, 2.775], [4.971, 1.795, 0.637]], "Zr": [[2.211, 0.905, 2.987], [1.397, 6.806, 9.107], [3.295, 1.338, 9.386]]}}, "structure_relaxed_by_dft": {"cubic_cell_side_angstrom": 10.235, "positions_angstrom": {"Al": [[8.062, 0.103, 7.801], [0.258, 1.73, 0.935], [8.402, 9.358, 0.329], [4.998, 4.424, 5.813], [0.459, 10.025, 8.978], [5.451, 3.49, 0.631], [7.621, 3.511, 5.244], [8.218, 3.478, 2.218], [2.497, 9.012, 0.959], [6.816, 2.521, 8.158], [7.358, 8.432, 2.517], [1.868, 7.418, 5.487], [3.481, 1.284, 6.001], [7.535, 8.911, 5.045], [6.385, 5.521, 3.098], [7.167, 5.511, 9.392], [0.006, 8.56, 3.184], [4.517, 9.112, 4.146], [0.749, 2.332, 5.312], [7.724, 5.87, 6.08], [9.884, 4.373, 0.146], [2.543, 4.009, 1.45], [8.806, 7.777, 7.623], [2.932, 3.845, 4.14], [3.553, 4.663, 8.692], [4.108, 7.129, 7.662], [5.136, 0.144, 1.24], [6.18, 8.422, 9.537], [10.134, 2.541, 8.127], [9.217, 6.386, 1.749], [0.465, 10.036, 5.896], [4.363, 6.381, 0.648], [5.381, 10.058, 7.14], [0.38, 4.955, 7.014], [8.97, 1.011, 3.74], [3.442, 6.479, 3.159], [0.544, 5.231, 3.753]], "N": [[1.906, 0.896, 5.156], [9.84, 9.556, 7.441], [6.57, 5.031, 4.868], [8.571, 9.482, 3.622], [7.883, 8.776, 8.91], [6.642, 9.358, 1.042], [3.944, 4.551, 0.388]], "O": [[3.514, 6.675, 9.265], [4.011, 9.648, 0.07], [5.958, 6.71, 10.039], [8.227, 7.543, 5.881], [6.528, 4.019, 2.007], [1.916, 5.078, 8.131], [6.5, 3.802, 9.387], [3.893, 5.247, 4.566], [0.142, 1.398, 2.717], [9.613, 1.209, 5.367], [5.271, 8.434, 7.925], [3.858, 2.948, 5.474], [4.654, 0.023, 5.459], [8.398, 5.444, 0.386], [7.563, 6.149, 7.819], [8.955, 4.557, 5.928], [1.146, 1.414, 8.752], [1.083, 5.82, 5.422], [6.153, 8.51, 3.971], [1.467, 9.286, 2.435], [3.68, 0.497, 7.589], [9.647, 0.334, 0.101], [2.035, 0.917, 0.88], [3.124, 2.781, 2.682], [1.478, 8.803, 9.717], [1.126, 3.344, 0.657], [4.125, 10.15, 2.741], [0.535, 5.963, 0.459], [0.681, 8.614, 4.933], [7.617, 6.687, 2.661], [4.592, 5.411, 7.302], [9.756, 4.144, 8.652], [3.275, 7.828, 4.333], [8.98, 2.793, 0.808], [9.125, 8.213, 1.437], [8.509, 1.845, 8.01], [3.814, 2.949, 8.47], [2.588, 7.685, 7.036], [7.082, 9.957, 6.345], [9.41, 4.677, 2.668], [1.152, 3.557, 4.21], [0.788, 3.167, 6.777], [3.131, 7.43, 1.491], [10.173, 6.658, 7.733], [4.992, 6.233, 2.371], [0.127, 6.836, 3.11], [7.981, 2.508, 3.755], [6.443, 3.108, 6.535], [6.241, 0.851, 8.365], [2.205, 5.194, 2.773], [4.972, 1.796, 0.636]], "Zr": [[2.222, 0.909, 2.998], [1.408, 6.802, 9.113], [3.295, 1.337, 9.381]]}}, "run_times": ["melt and quench on the learned potential PET-MAD-S 1.6 (with VASP's single points, to correct its pressure), 6 runs (98 to 100 atoms): 6,352 to 6,648 s each on 4 vCPUs (AMD EPYC).", "r²SCAN+rVV10 relaxation in VASP, 6 runs (98 to 100 atoms): 153 to 308 s each on 16 vCPUs (AMD EPYC, Intel Xeon).", "r²SCAN response to a field in VASP, 4 runs (98 to 100 atoms): 537 to 1,121 s each on 16 vCPUs (AMD EPYC, Intel Xeon).", "r²SCAN+rVV10 force constants in VASP, 4 runs (98 to 100 atoms): 381 to 524 s each on 16 vCPUs (AMD EPYC, Intel Xeon).", "r²SCAN+rVV10 elastic constants in VASP, 6 runs (98 to 100 atoms): 475 to 875 s each on 16 vCPUs (AMD EPYC, Intel Xeon).", "HSE06 levels in VASP, 4 runs (98 to 100 atoms): 83 to 284 s each on 16 vCPUs (AMD EPYC, Intel Xeon).", "r²SCAN optical spectrum in VASP, 4 runs (98 to 100 atoms): 227 to 573 s each on 16 vCPUs (AMD EPYC, Intel Xeon)."]}